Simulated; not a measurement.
{"material": "amorphous As₃₀Ge₁₁Te₄₃S₁₆", "nominal_atomic_percent": {"As": 30.0, "Ge": 11.0, "S": 16.0, "Te": 43.0}, "how_its_cells_were_made": "A learned potential (a NEP) cooled 6 melts of about 100 atoms (starting temperature 1200 K) at 0.7 K/ps, under 0.3 GPa, and another, PET-MAD, annealed them. VASP, in r²SCAN+rVV10 without spin, then relaxed each glass's atoms and volume at 0 K. The melts were cooled under a load, which was chosen to bring six trial glasses near their measured densities. So fast a quench leaves more disorder than a real glass has, and the composition may really crystallise or unmix.", "cells": 6, "density": {"method": "The volume that VASP's r²SCAN+rVV10 gave after the learned potential's quench.", "known_error": "It was about 4% under the measured density in 32 chalcogenide glasses and films.", "g_per_cm3": 4.81}, "thermal_conductivity": {"method": "Calculated by the harmonic theory of Allen and Feldman, in r²SCAN+rVV10 without spin, by our plane-wave PAW DFT code. That relaxed each cell's atoms again at its volume, to 0.003 eV/Å, and found its force constants by perturbation theory, at 300 eV and Γ. They were interpolated to 4×4×4 wavevectors, with the long-ranged forces of the Born charges. Those forces are left out in cell 4, where the filled and empty levels at that k-point, which may be a defect's, lie within 0.5 eV, and the levels there are smeared by 0.05 eV. A mode's diffusivity sums its couplings to the others by the heat flux, and we gave that sum's delta function a Gaussian's standard deviation of 0.37 to 0.39 meV, which is four spacings of the lower half of the modes. The modes have Bose–Einstein statistics, and the structure is frozen at every temperature. Anharmonicity, the long free paths of sound waves, any electrons' heat and a film's interfaces are left out.", "known_error": "It usually reads low, and it failed its check on changes. For about 35 chalcogenide glasses and films at room temperature, it gave a median of about 0.75 of the measured value, and 0.6 to 1.15 for eight in ten. Most bulk selenides read about 0.7, as did Ge₂Sb₂Te₅, the best-measured film, while one laboratory's films and two Te-rich glasses mostly read high. It followed the changes among bulk Ge–Ga–Se glasses, but among like tellurides it did worse than assuming none. Other temperatures are unchecked, and many such glasses soften or crystallise below 600 K.", "numerical_tests": "In tests on about ten chalcogenide cells, another k-point moved the value at 300 K by up to 4%, and the recommended 500 eV by about 1% at most. Leaving out the Born charges' forces lowered it by 2 to 6%. VASP's force constants, with our own sum, gave 7% more in one cell. Twice the atoms moved GeSe₂'s by −1 ± 3%.", "cautions": ["Some of these results are doubtful; see the notes after them."], "at_300_k_w_per_m_k": 0.13, "its_standard_error_over_the_cells": 0.004, "by_cell_at_300_k_w_per_m_k": {"1": 0.113, "2": 0.135, "3": 0.127, "4": 0.126, "5": 0.144, "6": 0.132}, "thermal_diffusivity_at_300_k_mm2_per_s": 0.103, "by_temperature_w_per_m_k": {"100 K": 0.12, "150 K": 0.126, "200 K": 0.128, "250 K": 0.129, "300 K": 0.13, "400 K": 0.13, "500 K": 0.131, "600 K": 0.131}, "notes_on_the_results": {"cautions": ["In cell 2, some interpolated modes away from Γ are imaginary, and are left out."]}}, "minimum_thermal_conductivity": {"method": "Cahill and Pohl's formula, for comparison, with the speeds of sound from Voigt's averages of VASP's r²SCAN+rVV10 elastic constants. For those a learned potential proposed how the ions follow a strain.", "known_error": "It reads high. For about 35 chalcogenides, the value at 300 K was a median 1.3 times the measured one, and 1.1 to 2.1 for eight in ten. Such cells' Young's moduli average about 14% under the measured ones, so the speeds are probably a little low.", "longitudinal_and_transverse_speeds_km_per_s": [2.29, 1.23], "at_300_k_w_per_m_k": 0.26, "at_high_temperature_w_per_m_k": 0.27}, "thermodynamics": {"method": "Our harmonic sums over the same r²SCAN+rVV10 modes of our DFT code, at constant volume.", "known_error": "They weren't checked against measurements. They leave out anharmonicity, expansion, the glass transition and the configurational entropy.", "heat_capacity_j_per_g_k": {"100 K": 0.196, "150 K": 0.23, "200 K": 0.247, "250 K": 0.256, "300 K": 0.262, "400 K": 0.267, "500 K": 0.27, "600 K": 0.272}, "vibrational_entropy_at_300_k_j_per_k_and_mole_of_atoms": 42.6, "zero_point_energy_mev_per_atom": 26.0}, "vibrations": {"method": "Our sums over the same harmonic r²SCAN+rVV10 modes and Allen–Feldman diffusivities of our DFT code, with the cells pooled. A participation ratio is 1 where all atoms share a mode's energy equally.", "known_error": "They weren't checked against measurements. In four cells of various glasses, VASP's wavenumbers agreed within about 5 cm⁻¹ (root mean square). So small a cell describes the lowest band poorly, and overstates a localised mode's participation ratio.", "columns": ["per cent of the modes", "their mean diffusivity in mm²/s", "per cent of the conductivity at 300 K", "their mean participation ratio at Γ", "per cent of the infrared intensity at Γ, by the Born charges of cells 1, 2, 3, 5 and 6"], "by_wavenumber_per_cm": {"0 to 50": [18.8, 0.273, 52.4, 0.37, 3.7], "50 to 100": [26.8, 0.137, 37.2, 0.4, 9.2], "100 to 150": [13.0, 0.036, 4.7, 0.18, 10.3], "150 to 200": [16.3, 0.021, 3.3, 0.12, 17.2], "200 to 250": [13.2, 0.013, 1.6, 0.08, 10.6], "250 to 300": [1.8, 0.004, 0.1, 0.04, 4.1], "300 to 350": [4.6, 0.01, 0.4, 0.04, 22.0], "350 to 400": [4.9, 0.011, 0.4, 0.05, 21.0], "400 to 450": [0.6, 0.002, 0.0, 0.04, 1.9]}}, "dielectric_response": {"method": "Perturbation theory in r²SCAN+rVV10 by our DFT code, on one shifted k-point, with the ions' part from the harmonic modes at Γ. One soft mode can dominate that part in a cell, so these are medians over cells 1, 2, 3, 5 and 6.", "known_error": "These weren't checked against measurements, and defect levels in a quenched cell's gap can inflate them. In 99 chalcogenide cells the electronic constant was a median 6% above that of a method in VASP, and the static one 9%. In cells 1, 2, 3, 5 and 6, the program warned that the k-points may be too few for this response.", "electronic_dielectric_constant": 12.6, "static_dielectric_constant": 19.4, "mean_born_charges_e": {"As": 0.82, "Ge": 2.44, "S": -1.84, "Te": -0.51}}, "run_times": ["r²SCAN+rVV10 relaxation, perturbation theory with a field and Allen–Feldman sums in our DFT code, 5 runs (100 atoms): 758 to 1,117 s each on 16 vCPUs (AMD EPYC).", "r²SCAN+rVV10 relaxation, perturbation theory and Allen–Feldman sums in our DFT code (100 atoms): 867 s on 16 vCPUs (AMD EPYC)."]}